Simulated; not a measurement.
{"property": "binding energies and charge levels of a defect pair", "host": "germanium", "formula": "Ge", "space_group": "Fd-3m", "defect": "In on a site of Ge next to an interstitial O", "symbol": "In_Ge–O_i", "method": "The defects' values and the gaps are calculated by DFT, and not measured. The main ones are the hybrid HSE06's, with r²SCAN's beside them where those were obtained. The program is the DFT code, a plane-wave PAW code, at 420 eV, with one mean-value k-point in each supercell. In every functional the cell is held at r²SCAN's lattice, and the host's sites and the distances between them are r²SCAN's. At each charge r²SCAN relaxed many starts in the small cell (sites, bonds made or broken, spins and random moves), and the best of those in the main cell. HSE06 then relaxed the best few at the charges that might be stable, with further starts where a carrier might settle on one atom. In the main cell the lowest states' energies add r²SCAN's change from that k-point to a 2×2×2 mesh. Charged cells have Kumagai and Oba's correction (Phys. Rev. B 89, 195205), by our own code, with the static permittivity. Band edges are the perfect crystal's in the same functional, a hybrid's from a coarse mesh plus r²SCAN's change to a fine one, and they aren't shifted to the measured gap. As a check of the size, r²SCAN's lowest structures were relaxed again in the large cell. There is no spin–orbit coupling, dispersion term or vibrational energy. Each run's spin is collinear and fixed. Open shells with no net spin were tried only on dangling bonds in a covalent crystal, or where some moments had turned over by themselves. Holes on separate anions were mostly tried only with parallel spins, so their net spin is undecided.", "known_error": "Against 60 measured levels of pairs, most of them in Si and none a deep one in an oxide, this method's HSE06 missed by 0.09 eV on average and by at most 0.42, so close levels or spins may be in the wrong order, and 14 of the 60 came out metastable or at or beyond a band's edge. Against 18 measured binding energies HSE06 missed by 0.21 eV on average and by at most 0.74, nearly always binding too strongly. Other functionals' values weren't checked against measurements. Levels in wide-gap oxides and nitrides are probably less sure, since they move with the share of exact exchange. The large cell moved about 95% of r²SCAN's levels and bindings by 0.09 eV or less, though it tends to move a layered host's further. Searching 61 defects again, with three times the random moves, found a lower state in HSE06 for 5 of them, by 0.2 to 0.5 eV, and at 7 of 183 stable charges.", "definitions": "The two parts are nearest neighbours of their kinds of site, and an interstitial lies beside its partner or on an atom beside it. A binding energy is the separate parts' energy less the pair's, so it's positive where they attract. At a fixed charge the parts share it in the cheapest way that their counted states allow, which may leave a hole (h⁺) or an electron (e⁻) to the crystal. At a given Fermi level each has its own stable charge, and electrons come and go at that level. A neutral defect is the lowest of its neutral state and its charged ones with their carriers given to the crystal, at the band's edge or self-trapped. Each charge has the lowest sites, shape and spin that were found for it, so a level may join states on unlike sites. Levels are thermodynamic. Stable charges, structures and unlabelled values are HSE06's. A level at or just beyond an edge is of a localised state, and may lie inside the real gap, above all where HSE06's is too narrow. Another functional's values are for the same charges, from its own valence band, and may lie outside its own gap. They're left out where no such state was obtained in it, or its lowest isn't counted. A state isn't counted if a carrier has over 30% of its weight spread on the far half of the atoms, so shallow, hydrogen-like levels are missing, and such a donor or acceptor shows as charged across the gap. Nor is one in which the host breaks down at an extreme charge, by joining its anions with more holes than the parts bring or by further atoms leaving their sites, though most that have a milder charge's shape do count, as do most pairs with v_O at +2. Such states weren't searched in full. A state's energy is its cell's less the perfect cell's, with its electrons exchanged at the valence band's top and no reservoir for its atoms. Its nearest atoms are in Å from its middle. An atom's moment is the spin in its share of the cell, which can be a neighbour's dangling bond's. A small v is a vacancy.", "notes_with_values_in_HSE06_unless_they_name_another_method": [], "band_gap_eV": {"HSE06": 0.75, "r2SCAN": 0.35}, "binding_energies": {"at_fixed_charge": [{"reaction": "In_Ge(-1) + O_i(0) → In_Ge–O_i(-1)", "binding_eV": {"HSE06": -0.07, "r2SCAN": -0.06, "r2SCAN_in_the_large_cell": -0.06}}], "by_fermi_level_in_HSE06": [{"fermi_level": "the valence band's top", "reaction": "In_Ge(-1) + O_i(0) → In_Ge–O_i(-1)", "binding_eV": {"HSE06": -0.07}}, {"fermi_level": "mid-gap", "reaction": "In_Ge(-1) + O_i(0) → In_Ge–O_i(-1)", "binding_eV": {"HSE06": -0.07}}, {"fermi_level": "the conduction band's bottom", "reaction": "In_Ge(-1) + O_i(0) → In_Ge–O_i(-1)", "binding_eV": {"HSE06": -0.07}}], "between_neutral_defects_in_HSE06": {"binding_eV": {"HSE06": -0.07}, "with_their_carriers_in_the_crystal": ["In_Ge–O_i(-1)", "In_Ge(-1)"]}}, "stable_charges_in_HSE06": [-1], "charge_transition_levels": [], "parts_alone": {"In_Ge": {"stable_charges_in_HSE06": [-1], "charge_transition_levels": []}, "O_i": {"stable_charges_in_HSE06": [0], "charge_transition_levels": []}}, "states": [{"method": "HSE06, with r²SCAN's change to the finer mesh in its energy", "charge": 1, "stable_for_fermi_levels_eV": null, "net_spin_μB": 0, "structure": "One In lies 0.81 Å from a 4-fold site of Ge, with 1 O at 2.11 Å and 4 Ge at 2.50 to 3.16 Å. One O lies between the sites, with 2 Ge at 1.91 Å and 1 In at 2.11 Å. Those two atoms are 2.11 Å apart.", "energy_eV": {"HSE06": -1870.429}, "of_which_Kumagai_Oba_correction_eV": 0.1}, {"method": "HSE06, with r²SCAN's change to the finer mesh in its energy", "charge": 0, "stable_for_fermi_levels_eV": null, "net_spin_μB": 1, "structure": "One In lies on a 4-fold site of Ge, with 4 Ge at 2.55 to 2.67 Å and 1 O at 2.74 Å. One O lies between the sites, with 2 Ge at 1.78 to 1.79 Å. Those two atoms are 2.74 Å apart. Of the host's other atoms, these have drawn apart: Ge–Ge from 2.46 to 3.33 Å. Its largest moments, in μB, are 0.23 on Ge, 0.12 on Ge and 0.11 on In.", "energy_eV": {"HSE06": -1870.488}, "of_which_Kumagai_Oba_correction_eV": 0}, {"method": "HSE06, with r²SCAN's change to the finer mesh in its energy", "charge": -1, "stable_for_fermi_levels_eV": [0.0, 0.75], "net_spin_μB": 0, "structure": "One In lies on a 4-fold site of Ge, with 4 Ge at 2.55 to 2.57 Å. One O lies between the sites, with 2 Ge at 1.77 to 1.78 Å. Those two atoms are 3.79 Å apart. Of the host's other atoms, these have drawn apart: Ge–Ge from 2.46 to 3.26 Å.", "energy_eV": {"HSE06": -1870.644}, "of_which_Kumagai_Oba_correction_eV": 0.039, "nearest_atoms": ["In 1.27 -0.70 1.22", "O -1.27 0.70 -1.22", "Ge -1.86 -0.82 -1.90", "Ge 0.00 1.11 -0.03", "Ge 2.75 -2.13 -0.28", "Ge -0.24 -2.13 2.71", "Ge 2.72 0.85 2.68", "Ge -3.17 0.73 -3.22", "Ge -1.54 2.36 1.33", "Ge 1.37 2.34 -1.59"], "next_state_found": {"method": "HSE06", "higher_by_eV": {"HSE06": 0.48}, "net_spin_μB": 0, "structure": "One In lies 0.49 Å from a 4-fold site of Ge, with 1 O at 2.02 Å and 3 Ge at 2.52 to 2.54 Å. One O lies between the sites, with 1 Ge at 1.74 Å and 1 In at 2.02 Å. Those two atoms are 2.02 Å apart."}}], "search": {"charges_tried": [-3, -2, -1, 0, 1, 2, 3], "r2SCAN_relaxations_in_the_small_cell": 451, "r2SCAN_relaxations_in_the_main_cell": 37, "HSE06_relaxations": 7}, "host_crystal": {"lattice": "relaxed in r²SCAN", "primitive_cell_Å": ["0.0000 2.8377 -2.8377", "-2.8373 -2.8377 0.0000", "0.0000 2.8377 2.8377"], "atoms_Å": ["Ge -2.1280 0.7094 -2.1283", "Ge -0.7093 2.1283 2.1283"], "static_permittivity_in_r2SCAN_xx_yy_zz": [17.6, 17.6, 17.6], "supercells": {"small": {"atoms": 64, "nearest_image_Å": 11.3}, "main": {"atoms": 216, "nearest_image_Å": 17.0, "matrix": [[3, 6, 3], [3, 0, 3], [3, 0, -3]], "k_point": [0.23, -0.23, -0.25]}, "large": {"atoms": 440, "nearest_image_Å": 23.7}}}, "run_times": ["search of many r²SCAN relaxations, four at a time, in the small cell, 12 runs (64 to 65 atoms): 621 to 2,713 s each on 16 vCPUs (AMD EPYC).", "r²SCAN relaxation, in the main cell: 79 s on 32 vCPUs (AMD EPYC).", "r²SCAN relaxation, in the main cell, 37 runs: 7 to 22 s each on one H100.", "HSE06 band edges, in the primitive cell (2 atoms): 10 s on 32 vCPUs (AMD EPYC).", "r²SCAN band edges, in the primitive cell, 2 runs (2 atoms): 6 to 20 s each on 32 vCPUs (AMD EPYC).", "HSE06 relaxation, in the main cell, 8 runs: 16 to 57 s each on one H100.", "r²SCAN single point, in the main cell on 2×2×2 k-points: 239 s on 32 vCPUs (AMD EPYC).", "r²SCAN single point, in the main cell on 2×2×2 k-points, 13 runs: 11 to 20 s each on one H100.", "r²SCAN single point, in the main cell, 4 runs: 5 to 8 s each on one H100.", "r²SCAN relaxation, in the large cell, 4 runs: 14 to 37 s each on one H100."]}